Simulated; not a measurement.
{"material": "Hf0.5Zr0.5O2 with Y on 12.5% of the cation sites, Ge on 6.25% of the cation sites and compensating vacancies on 3.12% of the O sites, stress-free", "series": ["Hf0.5Zr0.5O2 with 4 X on cation sites, 2 Ge on cation sites and 2 anion vacancies, in a cell of 32 formula units, stress-free: the element X changes", "Hf0.5Zr0.5O2 with 4 Y on cation sites, 2 X on cation sites and 2 anion vacancies, in a cell of 32 formula units, stress-free: the element X changes", "Hf0.5Zr0.5O2 with 2n Y on cation sites, n Ge on cation sites and n anion vacancies, in a cell of 32 formula units, stress-free: the number n changes", "Fluorite oxides with 4 Y on cation sites, 2 Ge on cation sites and 2 anion vacancies, in a cell of 32 formula units, stress-free: the host changes"], "method": "Plane-wave PAW DFT in our DFT code, with static nuclei, in a neutral periodic cell of 32 formula units, Hf13Zr13Y4Ge2O62. Structures were searched with the learned potential PET-MAD, which also proposed the steps, and relaxed on r²SCAN+rVV10's forces at the k-point (¼, ¼, ¼). Values in r²SCAN, PBEsol and LDA are each relaxed again in that functional, on its own lattice, and HSE06's are single points on the r²SCAN+rVV10 structures. Energies, gaps and charges are taken on four k-points that include Γ, after a search for lower electronic states, which also tries spin in the main method, and in the others if the gap is narrow. A gap is between the last filled and the first empty level there, a defect's included. The smooth cutoff is centred at 570 eV, or 510 eV in HSE06. The cell's edges are free and its angles held. The polar phase's long axis is a, its polar and spacer layers alternate along b, and its polar axis is c. Space groups are those of the pure oxides. The starting state was tested for a plateau by relaxing its atoms further, towards 0.001 eV/Å, and then its cell if they moved, and any fall of over 0.5 meV per formula unit was kept. The reversed states and any minimum on a route weren't tested so. The cations are in one fixed quasi-random arrangement. Coordinations are Hoppe's effective ones, with their weighted bond lengths. The dopants' and vacancies' sites aren't searched again in the reversed state, so it can differ in energy. Uniform reversal is a climbing elastic band on which the rows of anions along c are held in step, as is the ions' net shift along a and b. The atoms are otherwise free. A barrier is its top over the starting state. That top wasn't tested for a second unstable direction, so a lower way may lie beside it. The polarisation is half the charge that a reversal moves along c, by Berry phases. Those phases, and the images' and the reversed state's energies, are at (¼, ¼, ¼). The steepest slope is the field along c at which the band's own path would run downhill throughout. Nothing is relaxed in a field, so it only estimates the intrinsic coercive field. Real films switch by nuclei and moving walls, at lower fields.", "known_errors": ["The checks against measurements give mean differences, for r²SCAN+rVV10 unless another method is named. Our marks were set beforehand. A value's is in brackets, and changes between compositions or stresses have to be within 50% of their size, with 80% going the right way.", "The polarisation by the tetragonal route, against spontaneous ones inferred from Y-doped HfO2 films: 12% off on 3 values (mark 20%). This met our marks.", "That polarisation, against √3 times the remanent one of (111) HfO2 films with Ce, Y or Zr: 2.1 times as large on 5 values (mark 20%); the changes are 46% off; 2 of 2 go the right way. This missed our marks. A remanent value counts only the part of a film that is polar and switches.", "The steepest slope of a uniform reversal's energy against its polarisation, on the route where it's least, against the coercive fields along c of (111) HfO2 films with Ce, Y or Zr: 7.7 times as large on 5 values (mark 50%). This missed our marks. Films switch by nuclei and moving walls.", "Barriers have no measured values. Other dopants weren't checked, nor the effects of vacancies or strain.", "VASP's r²SCAN+rVV10 differs by 4% on 22 barriers (of 74 meV per formula unit on average).", "In undoped crystals, on 24 barriers (of 106 meV per formula unit on average), the differences from the RPA are 5% for r²SCAN+rVV10, 7% for r²SCAN, 5% for PBEsol, 9% for LDA and 12% for HSE06.", "The free path is searched twice, the second time harder, and the lower sound one is kept. ", "Our DFT code warns that the Berry phases' mesh is coarse, but 2×2×4 k-points changed 15 polarisations by 0.3% at most.", "Another quasi-random arrangement of the dopants changed 48 uniform barriers by 11% on average, and 37 meV per formula unit at most."], "starting_state": {"r²SCAN+rVV10": {"a_b_c_A": [5.245, 5.084, 5.109], "volume_per_cation_site_A3": 34.06, "by_element": {"Y": {"coordination": 6.8, "bond_A": 2.283, "bader_charge_e": 2.26}, "Hf": {"coordination": 6.4, "bond_A": 2.119, "bader_charge_e": 2.72}, "Zr": {"coordination": 6.4, "bond_A": 2.138, "bader_charge_e": 2.68}, "Ge": {"coordination": 4.4, "bond_A": 1.825, "bader_charge_e": 2.48}, "O": {"coordination": 3.1, "bond_A": 2.104, "bader_charge_e": -1.36}}, "mean_anion_shifts_from_fluorite_A": {"tetragonal_along_a": 0.303, "polar_along_c": 0.237, "antipolar_along_c": 0.229}}, "gap_eV": {"r²SCAN+rVV10": 4.23, "HSE06": 5.35}}, "uniform_reversal": {"by the tetragonal structure": {"motion": "The threefold oxygens go back through their fluorite sites, and the same layers end polar.", "no_band_to_a_reversed_state": "In r²SCAN+rVV10 the reversed state relaxed to a structure nearer to the tetragonal phase. It ended 0.38 Å rms from the pure tetragonal phase, with 5 atoms over 0.7 Å from its sites, and 37% of the way to the polar phase.", "r²SCAN+rVV10": {"tetragonal_minimum": "a distorted one, in which only 36% of the Hf and Zr that could have eight bonds keep them", "anions'_mean_travel_against_the_cations_A": 0.236, "effective_charge_of_an_anion_over_that_travel_e": -1.99, "images": {"charge_switched_uC_per_cm2": [0.0, 7.2, 17.4, 23.0, 30.3, 37.9, 42.7], "energy_meV_per_formula_unit": [0.0, 9.6, 19.9, 16.4, 3.3, -11.1, -21.1], "largest_force_left_eV_per_A": 0.03}}, "top": {"r²SCAN+rVV10": {"a_b_c_A": [5.256, 5.093, 5.117], "volume_per_cation_site_A3": 34.24, "by_element": {"Y": {"coordination": 6.8, "bond_A": 2.282, "bader_charge_e": 2.26}, "Hf": {"coordination": 6.0, "bond_A": 2.104, "bader_charge_e": 2.72}, "Zr": {"coordination": 6.4, "bond_A": 2.141, "bader_charge_e": 2.69}, "Ge": {"coordination": 4.0, "bond_A": 1.786, "bader_charge_e": 2.46}, "O": {"coordination": 3.0, "bond_A": 2.093, "bader_charge_e": -1.36}}, "mean_anion_shifts_from_fluorite_A": {"tetragonal_along_a": 0.281, "polar_along_c": 0.134, "antipolar_along_c": 0.145}}, "gap_eV": {"r²SCAN+rVV10": 4.26, "HSE06": 5.37}}}, "with the layers changing roles": {"motion": "The spacer layers turn polar as the polar ones turn into spacers. Halfway is the Pbcn structure, or the tetragonal one where the antipolar shift vanishes.", "no_band_to_a_reversed_state": "In r²SCAN+rVV10 the reversed state relaxed to a structure nearer to the tetragonal phase. It ended 0.36 Å rms from the pure tetragonal phase, with 4 atoms over 0.7 Å from its sites, and 15% of the way to the antipolar phase."}, "across the cation planes": {"motion": "The threefold oxygens go on through a plane of cations, by the Pbcm structure. That moves charge the opposite way to the other two routes.", "no_band_to_a_reversed_state": "In r²SCAN+rVV10 the reversed state distorted past our own limits for counting it as that phase, or changed its variant. It ended 0.39 Å rms from the pure polar phase, with 7 atoms over 0.7 Å from its sites, and 49% of the way to the tetragonal phase."}}, "run_times": ["tighter r²SCAN+rVV10 relaxations of the phases in our DFT code, 12 runs (94 atoms): 71 to 200 s each on 8 vCPUs (AMD EPYC, AMD EPYC 9755, Intel Xeon).", "one route's r²SCAN+rVV10 relaxations and elastic bands in our DFT code, with starts and steps from PET-MAD, 3 runs (94 atoms): 438 to 2,583 s each on 8 vCPUs (AMD EPYC, Intel Xeon).", "r²SCAN+rVV10 single points in our DFT code, with a search for lower electronic states and Bader charges (94 atoms): 1,176 s on 8 vCPUs (Intel Xeon).", "the phases, bands and saddle relaxed again in r²SCAN, in our DFT code, with steps from PET-MAD (94 atoms): 516 s on 8 vCPUs (Intel Xeon).", "tighter r²SCAN relaxations of the phases in our DFT code (94 atoms): 736 s on 8 vCPUs (Intel Xeon).", "r²SCAN single points in our DFT code, with a search for lower electronic states (94 atoms): 688 s on 8 vCPUs (Intel Xeon).", "the phases, bands and saddle relaxed again in PBEsol, in our DFT code, with steps from PET-MAD (94 atoms): 182 s on 8 vCPUs (Intel Xeon).", "tighter PBEsol relaxations of the phases in our DFT code (94 atoms): 546 s on 8 vCPUs (Intel Xeon).", "PBEsol single points in our DFT code, with a search for lower electronic states (94 atoms): 140 s on 8 vCPUs (Intel Xeon).", "the phases, bands and saddle relaxed again in LDA, in our DFT code, with steps from PET-MAD (94 atoms): 171 s on 8 vCPUs (Intel Xeon).", "tighter LDA relaxations of the phases in our DFT code (94 atoms): 270 s on 8 vCPUs (Intel Xeon).", "LDA single points in our DFT code, with a search for lower electronic states (94 atoms): 91 s on 8 vCPUs (Intel Xeon).", "HSE06 single points in our DFT code, with a search for lower electronic states (94 atoms): 4,090 s on 16 vCPUs (Intel Xeon).", "r²SCAN+rVV10 single points in our DFT code, with a search for lower electronic states and Berry phases (94 atoms): 1,036 s on 8 vCPUs (Intel Xeon).", "r²SCAN+rVV10 single points in our DFT code, with a search for lower electronic states, 2 runs (94 atoms): 201 to 372 s each on 8 vCPUs (Intel Xeon)."]}